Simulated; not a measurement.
{"formula": "Rb2PtBr4", "space_group": "I4/mmm", "property": "spin–orbit splittings at the band edges", "method": {"name": "r²SCAN with spin–orbit coupling", "program": "dft", "known_error": "In our tests on 11 semiconductors with no atom heavier than tellurium, r²SCAN's split-off energies were typically 5% under the measured ones (in Carrier and Wei, arXiv:cond-mat/0403409), while its gaps are usually too narrow, and its spin splittings have had only one test against measurement (Sakano et al., arXiv:1205.3005)."}, "notes": ["The bands, and so the gap, were made self-consistent with spin–orbit coupling, with no atom moved.", "The crystal has an inversion, which with time reversal keeps every level twofold, so no band's spins are split.", "Coordinates of k are in the reciprocal axes of the conventional cell.", "The remaining notes are on the crystal's structure and ground state.", "In our tests on compounds of Rh, Ir, Pd, Pt or Au with oxygen or a halogen, the gap in r²SCAN+rVV10 was typically 30 to 50% narrower than HSE06's, which may itself be too wide.", "With spin–orbit coupling a gap in r²SCAN+rVV10 is usually too narrow, so it needn't be nearer the real one than the gap without."], "structure": {"cell": {"a": 7.441, "c": 9.056}, "sites": [["Rb", "4d", 0, 0.5, 0.25], ["Pt", "2a", 0, 0, 0], ["Br", "8h", 0.233, 0.233, 0]], "relaxed_in": "r²SCAN+rVV10", "starting_structure": "a calculated one from the Alexandria database"}, "values": {"r²SCAN_gap_without_the_coupling_eV": 1.97, "r²SCAN_gap_with_the_coupling_eV": 1.72, "valence_top_at": "zone-boundary point k = (0.5, 0.5, 0)", "conduction_bottom_at": "zone-boundary point k = (0.5, 0.5, 0.5)", "valence_spin_splitting_meV": 0, "valence_spin_splitting_coefficient_α_eV_Å": 0, "conduction_spin_splitting_meV": 0, "conduction_spin_splitting_coefficient_α_eV_Å": 0}, "ground_state": {"method": "r²SCAN+rVV10", "program": "dft", "energy_above_hull_meV_per_atom": 48, "magnetic_order": "none"}, "notes_on_the_results": {"notes": ["Without the coupling, the valence edge at the zone-boundary point k = (0.5, 0.5, 0) has three levels within 258 meV. With it, the second pair of levels there lies 273 meV lower than the first, and the third 731 meV lower. The closest fit to one threefold level has a split-off energy of 565 meV. That doesn't count as a value, since the fit misses one of the levels by 56 meV.", "Without the coupling, the conduction edge isn't a threefold level that lies clear of the other bands, so it gets no split-off energy."]}, "run_times": {"this_property": ["r²SCAN single point, 2 runs (7 atoms): 9 s (144 k-points) and 10 s (45 k-points) on 4 vCPUs (Intel Xeon).", "r²SCAN single point with band energies, 2 runs (7 atoms, 45 k-points): 7 s (bands at 16 k-points) and 13 s (bands at 37 k-points) on 4 vCPUs (Intel Xeon).", "r²SCAN+SOC single point with band energies (7 atoms, 45 k-points, with a search for the band edges over many further k-points): 5 s on 16 vCPUs (AMD EPYC).", "Together these used 3.9 vCPU-minutes."]}}